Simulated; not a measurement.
{"formula": "SrAu6Ga2", "space_group": "C2/m", "property": "relaxed structure and formation energy", "method": {"name": "r²SCAN", "program": "dft", "known_error": "On alloys and other crystals with few anions or none in our tests, it missed measured formation enthalpies by 0.05 eV per atom and volumes by 1.5% on average. Its competing phases and elements may have used any of our builds. Put on one zero, their energies agreed within 0.13 meV per atom in nine of ten, but about one magnetic run in fifty ended in another state."}, "notes": ["A learned potential took the relaxation's first steps, and DFT finished it. No distortion of lower symmetry was looked for, except any that an order of spins or orbitals brings, so the crystal may be unstable against one.", "The values with spin–orbit coupling rest on a further run, with no atom moved. All the others leave it out.", "The hull is built from a list of measured and predicted phases of these elements, in the same method. Most of those were relaxed by a learned potential and then loosely by DFT, which in a few left the potential's cell as it was.", "In our tests the cohesive energies of 22 transition metals missed by 0.4 eV per atom on average, and a compound carries its elements' errors in proportion.", "The states at the Fermi level are averaged over about 0.1 eV.", "A label such as Au1 counts that element's sites, in the structure's order.", "The formation energy is relative to fcc Sr (ferromagnetic in r²SCAN, unlike the real metal; the moments lower that metal by about 8 meV per Sr atom), fcc Au and α-Ga.", "Our list of phases has no other structure of this formula, so none was compared."], "structure": {"cell": {"a": 9.908, "b": 6.983, "c": 5.416, "beta": 95.32}, "sites": [["Sr", "2a", 0, 0, 0], ["Au", "4h", 0, 0.2865, 0.5], ["Au", "8j", 0.2416, 0.2911, 0.2534], ["Ga", "4i", 0.3851, 0, 0.1119]], "relaxed_in": "r²SCAN", "before_relaxation": {"source": "a calculated one from the Alexandria database", "space_group": "C2/m", "cell": {"a": 10.066, "b": 7.098, "c": 5.445, "beta": 95.26}, "sites": [["Sr", "2a", 0, 0, 0], ["Au", "4h", 0, 0.285, 0.5], ["Au", "8j", 0.2399, 0.291, 0.2525], ["Ga", "4i", 0.3859, 0, 0.1159]]}}, "values": {"formation_energy_eV_per_atom": -0.349, "energy_above_hull_meV_per_atom": 63, "cohesive_energy_eV_per_atom": 3.46, "band_gap_eV": 0.0, "states_at_fermi_level_per_eV_per_atom": 0.3, "unenhanced_sommerfeld_coefficient_mJ_per_K2_per_mol_of_atoms": 0.71, "density_g_per_cm3": 12.54, "volume_Å3_per_atom": 20.73, "magnetic_order": "none", "formation_energy_with_spin_orbit_eV_per_atom": -0.35, "band_gap_with_spin_orbit_eV": 0.0, "states_at_fermi_level_with_spin_orbit_per_eV_per_atom": 0.31, "dimensions_of_bonding": 3, "is_polar": false, "nearest_neighbours_Å": {"Au–Ga": 2.63, "Sr–Au": 3.34}, "neighbours": {"Sr": "12 Au (4 at 3.34, 4 at 3.35 and 4 at 3.37 Å) and 6 Ga (4 at 3.74 and 2 at 3.81 Å)", "Au1": "2 Ga at 2.74 Å, 5 Au (2 at 2.83, 2 at 2.85 and 1 at 2.98 Å) and 2 Sr at 3.37 Å", "Au2": "2 Ga at 2.63 and 2.68 Å, 5 Au at 2.72 to 2.92 Å and 2 Sr at 3.34 and 3.35 Å", "Ga": "6 Au (2 at 2.63, 2 at 2.68 and 2 at 2.74 Å), 1 Ga at 2.68 Å and 3 Sr (2 at 3.74 and 1 at 3.81 Å)"}, "lowest_mixture_of_other_formulas": [{"formula": "SrAu5", "space_group": "P6/mmm", "share_of_atoms": 0.476, "formation_energy_eV_per_atom": -0.482, "structure_is_from": "the Materials Project"}, {"formula": "AuGa", "space_group": "Pnma", "share_of_atoms": 0.349, "formation_energy_eV_per_atom": -0.219, "structure_is_from": "the Materials Project"}, {"formula": "Sr2Au6Ga3", "space_group": "R-3c", "share_of_atoms": 0.175, "formation_energy_eV_per_atom": -0.605, "structure_is_from": "the Materials Project"}], "energy_above_that_mixture_meV_per_atom": 63}, "notes_on_the_results": {"notes": ["No lower state came from starting with parallel spins."]}, "run_times": {"relaxation_and_ground_state": ["The learned potential PET-MAD, first guess at the structure, which DFT may not use (9 atoms): 16 s on 4 vCPUs (AMD EPYC).", "r²SCAN single point, 2 runs (9 atoms): 14 s (180 k-points, light settings) and 20 s (50 k-points, spin-polarised) on 4 vCPUs (AMD EPYC).", "r²SCAN single point, 3 runs (9 atoms): from 9 s (180 k-points, spin-polarised, light settings) to 12 s (490 k-points) on 16 vCPUs (AMD EPYC), summing to 31 s.", "r²SCAN relaxation, 2 runs (9 atoms): 18 s (216 k-points, 7 steps) and 21 s (490 k-points, 5 steps) on 16 vCPUs (AMD EPYC).", "r²SCAN single point with band energies (9 atoms, 240 k-points, bands at 316 k-points): 23 s on 16 vCPUs (AMD EPYC).", "r²SCAN single point with density of states (9 atoms, 105 k-points, 840-point k-mesh for the density of states): 14 s on 16 vCPUs (AMD EPYC).", "r²SCAN+SOC single point with density of states (9 atoms, 105 k-points, 840-point k-mesh for the density of states): 53 s on 16 vCPUs (AMD EPYC).", "Together these used 46 vCPU-minutes."]}}